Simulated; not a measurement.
{"series": "Guests put into the same voids of amorphous Ni₅₀Zr₅₀, in which only the guest changes", "guest": "Pd", "host": "amorphous Ni₅₀Zr₅₀", "what": "One extra Pd atom, put in turn into each cell's roomiest void and the roomiest that lies 4.5 Å or more from that, and the lowest way that was found out of the place in which it comes to rest. That can be the site of a host atom, which it has pushed away. These are single hops, often uphill or with neighbours moving too, and not a path across the film.", "method": "Plane-wave PAW DFT in our DFT code, in neutral cells at the host's own lattice, with a Gaussian smearing of 0.1 eV and no vibrational terms. r²SCAN relaxed the atoms to about 0.025 eV/Å, and ran climbing-image elastic bands to 0.06, at the one k-point (¼, ¼, ¼) and without the program's default test that a top has only one unstable direction. Its energies are single points with a search for lower electronic states, on a shifted 2×2×2 mesh, with a smooth cutoff centred on 510 eV, and are extrapolated to no smearing. PBEsol and RPBE have the same structures, scaled to the host's volume in that functional, with no relaxation or search of their own, so a very low barrier can come out negative. They start from r²SCAN's state, or for a foreign guest from V to Ni afresh, with a moment on it.", "search": "The learned potential PET-MAD-S 1.6 let the guest fall, up to six times, to any lower state that it found within 2 Å or behind a barrier under 0.3 eV. It then pulled it in up to 16 directions until it rested in a well 2 Å or more away, and relaxed up to six of those paths. r²SCAN ran up to four of the lowest. From r²SCAN's start, another learned potential then made bands to up to 32 points around the guest, and r²SCAN ran up to three of the lowest. Where r²SCAN met a lower start, both searches proposed again from there, for up to six rounds in all. r²SCAN's lowest band from the last start that moves the guest 1.8 Å or more is given, with any that ends in a well preferred. In 2 of the voids a like guest's result pointed to a much lower path or site, so its path, or its whole structure with this guest in its place, was tried too, with more rounds from any lower start. ", "definitions": "The solution energy is the cell's with the guest, less the host's and that of an atom of the guest's element. Where the host relaxed to a lower state once the guest was taken out, that state is the reference (host_settled_by_eV). The barrier is the path's top over its start, and the top over the element is the sum of those two. Any settling of the glass along the path counts in its top and end. An element's reference is its crystal, relaxed in each functional: face-centred cubic Pd (μB an atom: 0.4 in r²SCAN, 0.2 in PBEsol, 0.4 in RPBE, though the real metal is no magnet). A rate is (kT/h) exp(−barrier/kT), with that prefactor assumed, for a guest that is already at the start. It ignores the hop back, and so is no rate of diffusion. Neighbours lie within 0.45 Å of the sum of the two covalent radii. Charges and volumes are Bader's, and are null where the program warned of unstable basins at or beside the guest, and for Be, whose charges proved erratic. Moments are Hirshfeld's, and in a host that is otherwise no magnet a small one on the cell alone may be an artefact. atoms_near lists those within 3.6 Å of the guest, by their x, y and z from it in Å. band is at the one k-point, and gives each image's distance of the guest from its start in Å, and its energy in eV. Of the other bands, an unfinished one was usually stopped as too high, so its top is no saddle, and one to no well ends under 0.05 eV below its top. band's_warnings are the program's own codes. estimated_change_at_a_relaxed_volume_eV comes from the pressures and the bulk modulus, and isn't included in any value.", "lab_check": "This missed its check. In 16 scored cases in glasses of metals alone, the main method's mean barrier was on average 48% from the measured activation energy of diffusion (Hahn et al., 1987; Dörner and Mehrer, 1991; Sharma et al., 1994; Faupel et al., 2003; Rigoni et al., 2024), and too low in all, where our mark was 20%. So these single hops' barriers and rates shouldn't be taken for those of long-range diffusion. Changes between guests in one glass were off by a mean of 0.18 eV, or 65% of their measured size, and 8 of the 8 over 0.3 eV had the right sign. Ag's mean barrier in CuZr was 32% over a doubtful measurement that we had set aside beforehand. No solution energy was checked.", "known_errors": "Sites differ, so in nitrides and carbides a case's mean solution energy has a standard error of about 0.24 eV (34% of its typical size), and its mean barrier one of 0.23 eV (18%). In other hosts those are 0.16 eV (26%) and 0.18 eV (16%). A missed path leaves a barrier too high, and a missed site leaves a solution energy too high and usually its barrier too low. A settling of the glass that no run exposed counts as binding, and leaves a solution energy too low. The later rounds of the search lowered the first round's top by over 0.1 eV in 161 of 791 voids. In 5% of hops the motion across the top is chiefly the host's, so the barrier of the guest's own step may differ. In 15 cases, a search twice as hard from another seed moved 90 solution energies by a mean of 0.24 eV (31% of their mean size): 22 down and 14 up by over 0.1 eV, and at worst by 2.0. It moved 88 barriers by a mean of 0.29 eV (22% of their mean size): 22 down and 24 up by over 0.1 eV, and at worst by 2.5. It moved those 15 cases' mean barriers by a mean of 0.16 eV (12% of their mean size). Going from the one k-point to the mesh moved 1309 barriers of voids and vacancies by a mean of 0.05 eV (5% of their mean size), and a 3×3×3 mesh then moved 16 voids' barriers by a mean of 0.02 eV (1% of their mean size). VASP's r²SCAN, on the same structures, differed from 23 barriers by a mean of 0.005 eV (0.5% of their mean size). The test of a top's order left 13 voids' barriers unchanged, 12 of them in metallic glasses. Three more, in trial cells of nitrides, gave no comparison, as the repeat found a lower start. No larger cell was tried.", "the_host": {"cells": "3 periodic cells with no surface, chosen from four or five for a low energy and no strong Bragg peak, though so small a cell can be partly ordered or demixed. Learned potentials quenched them from the melt (NEP89, under 1 GPa, at about 1, 20 and 30 K/ps). The learned PET-MAD-S 1.6 annealed each briefly and kept whichever of 380 or more local disturbances, swaps of unlike atoms among them, lowered it, and r²SCAN relaxed it to about zero stress. Such a glass can still settle further, and a deposited film can be more porous, less pure or crystalline.", "atoms_in_a_cell": {"Ni": 50, "Zr": 50}, "in_r²SCAN_without_spin": {"density_g_cm3": 7.52, "one_cell's_rough_bulk_modulus_GPa": 140, "states_at_the_Fermi_level_per_eV_and_atom": 0.84, "mean_Bader_charges_e": {"Ni": -1.28, "Zr": 1.28}}}, "over_the_voids": {"solution_energy_eV": {"count": 6, "mean": {"r²SCAN": -0.91, "RPBE": -0.84}, "r²SCAN's_range": [-1.22], "r²SCAN's_standard_error": 0.1, "methods'_agreement_beyond_0.05_eV": {"on_each_member's_sign": {"agree": 6, "disagree": 0}, "on_each_pair's_order": {"agree": 13, "disagree": 0, "too_close_to_tell": 2}}}, "barrier_eV": {"count": 6, "mean": {"r²SCAN": 1.07, "PBEsol": 1.07, "RPBE": 0.99}, "r²SCAN's_range": [0.5], "r²SCAN's_standard_error": 0.14, "methods'_agreement_beyond_0.05_eV": {"on_each_member's_sign": {"agree": 6, "disagree": 0}, "on_each_pair's_order": {"agree": 13, "disagree": 0, "too_close_to_tell": 2}}}, "top_over_the_element_eV": {"count": 6, "mean": {"r²SCAN": 0.15, "PBEsol": 0.17, "RPBE": 0.15}, "r²SCAN's_range": [-0.15, 0.46], "r²SCAN's_standard_error": 0.09, "methods'_agreement_beyond_0.05_eV": {"on_each_member's_sign": {"agree": 5, "disagree": 0, "too_close_to_tell": 1}, "on_each_pair's_order": {"agree": 12, "disagree": 2, "too_close_to_tell": 1}}}}, "voids": [{"cell": 1, "took_the_site_of_a_host_atom": "Ni", "solution_energy_eV": {"r²SCAN": -1.03, "PBEsol": -1.03, "RPBE": -0.92}, "barrier_eV": {"r²SCAN": 1.12, "PBEsol": 1.16, "RPBE": 1.14}, "top_over_the_element_eV": {"r²SCAN": 0.1, "PBEsol": 0.13, "RPBE": 0.23}, "end_over_start_eV": {"r²SCAN": 0.47, "PBEsol": 0.61, "RPBE": 0.47}, "log10_of_the_hop's_rate_per_s": {"100 °C": {"r²SCAN": -2.3, "PBEsol": -2.8, "RPBE": -2.6, "spread": 0.5}, "400 °C": {"r²SCAN": 4.7, "PBEsol": 4.5, "RPBE": 4.6, "spread": 0.2}}, "in_r²SCAN": {"start's_distance_from_the_void_Å": 2.9, "at_the_start": {"neighbours": {"Ni": {"count": 5, "shortest_Å": 2.64, "mean_Å": 2.81}, "Zr": {"count": 8, "shortest_Å": 2.63, "mean_Å": 3.01}}, "charge_e": -1.23, "volume_Å³": 20.8, "moment_μB": 0.0, "atoms_near": "Zr 1.80 -0.11 -1.91; Ni -1.58 1.45 1.54; Ni 2.09 1.73 -0.11; Zr -0.32 -0.91 2.56; Zr -2.57 0.61 -0.81; Ni -0.58 -1.83 -1.99; Ni 0.09 2.82 0.52; Zr 2.70 -0.55 1.03; Zr 0.87 -2.86 -0.01; Ni -0.53 0.27 -3.02; Zr -2.20 -2.42 -0.10; Zr -0.23 2.56 -2.04; Ni -3.03 -0.38 1.49; Zr 1.39 1.90 2.50"}, "host_atoms_displaced_over_1_Å_at_the_start": {"Ni": 2}, "rise_in_the_cell's_pressure_on_insertion_GPa": 1.23, "estimated_change_at_a_relaxed_volume_eV": {"solution_energy": -0.05, "barrier": -0.02}, "at_the_top": {"neighbours": {"Ni": {"count": 3, "shortest_Å": 2.52, "mean_Å": 2.72}, "Zr": {"count": 8, "shortest_Å": 2.51, "mean_Å": 2.93}}, "charge_e": -1.41, "volume_Å³": 21.5, "moment_μB": 0.0, "atoms_near": "Zr -0.01 2.28 1.06; Ni 2.26 -0.88 0.66; Ni -0.27 -1.67 2.12; Zr 1.53 -0.85 -2.11; Zr -1.78 -0.57 -2.07; Zr -2.52 -0.24 1.20; Zr -0.20 -2.81 -0.05; Ni -2.46 1.53 -0.49; Zr 2.63 1.54 -0.50; Zr -0.40 2.20 -2.41; Zr 1.50 -0.18 3.04"}, "moving_most_across_the_top": "the guest", "at_the_end": {"neighbours": {"Ni": {"count": 4, "shortest_Å": 2.57, "mean_Å": 2.73}, "Zr": {"count": 8, "shortest_Å": 2.64, "mean_Å": 2.99}}, "charge_e": -1.43, "volume_Å³": 21.9, "moment_μB": 0.0}, "jump_Å": 3.42, "neighbours_left_behind": 9, "other_atoms_that_moved_over_1_Å": ["Ni 1.6", "Zr 1.4", "Ni 1.2", "Ni 1.1", "Ni 1.1"], "band": [[0.0, 0.0], [0.2, 0.54], [0.4, 0.46], [0.4, 0.44], [0.5, 0.6], [1.3, 0.76], [2.4, 1.1], [2.7, 1.16], [3.2, 0.95], [3.4, 0.56], [3.4, 0.47]], "other_bands'_tops_eV": ["1.48", "1.51", "1.52", "1.62 (unfinished)", "1.68 (unfinished)"], "moved_with_spin": false, "rise_in_the_cell's_pressure_from_start_to_top_GPa": 0.23}}, {"cell": 1, "solution_energy_eV": {"r²SCAN": -1.22, "PBEsol": -1.17, "RPBE": -1.12}, "end_over_start_eV": {"PBEsol": 1.35, "RPBE": 1.33}, "log10_of_the_hop's_rate_per_s": {"100 °C": {"r²SCAN": -6.9, "PBEsol": -8.9, "RPBE": -7.4, "spread": 2.0}, "400 °C": {"r²SCAN": 2.2, "PBEsol": 1.1, "RPBE": 1.9, "spread": 1.1}}, "in_r²SCAN": {"start's_distance_from_the_void_Å": 1.3, "at_the_start": {"neighbours": {"Ni": {"count": 2, "shortest_Å": 2.6, "mean_Å": 2.62}, "Zr": {"count": 8, "shortest_Å": 2.69, "mean_Å": 2.93}}, "charge_e": -1.58, "volume_Å³": 22.7, "moment_μB": 0.0, "atoms_near": "Ni -0.35 2.27 1.22; Ni 1.09 0.63 2.32; Zr -2.29 -1.15 -0.83; Zr -0.48 1.50 -2.31; Zr 2.41 1.55 -0.03; Zr -0.54 -2.65 1.14; Zr -1.81 -0.02 2.32; Zr 1.59 -0.71 -2.38; Zr 2.50 -1.38 0.80; Ni 0.89 -2.80 -1.09; Zr -2.49 2.11 -0.18"}, "host_atoms_displaced_over_1_Å_at_the_start": {"Ni": 5, "Zr": 2}, "rise_in_the_cell's_pressure_on_insertion_GPa": 1.05, "estimated_change_at_a_relaxed_volume_eV": {"solution_energy": -0.04, "barrier": -0.06}, "at_the_top": {"neighbours": {"Ni": {"count": 1, "shortest_Å": 2.51, "mean_Å": 2.51}, "Zr": {"count": 7, "shortest_Å": 2.6, "mean_Å": 2.83}}, "charge_e": -1.56, "volume_Å³": 23.4, "moment_μB": 0.0, "atoms_near": "Ni 1.53 -1.16 1.62; Zr -2.53 0.23 -0.54; Zr 2.46 -0.34 -1.06; Zr 0.32 2.32 -1.50; Zr -0.95 -2.29 1.29; Zr 1.55 1.81 1.54; Zr -0.45 -0.40 -2.85; Ni -0.90 2.48 1.72; Zr -0.67 0.18 3.11"}, "moving_most_across_the_top": "the guest", "at_the_end": {"neighbours": {"Ni": {"count": 3, "shortest_Å": 2.61, "mean_Å": 2.76}, "Zr": {"count": 8, "shortest_Å": 2.62, "mean_Å": 2.9}}, "charge_e": -1.45, "volume_Å³": 21.6, "moment_μB": 0.0}, "jump_Å": 2.88, "neighbours_left_behind": 4, "other_atoms_that_moved_over_1_Å": ["Ni 2.9", "Ni 2.6", "Zr 1.6"], "band": [[0.0, 0.0], [0.5, 0.15], [1.1, 0.56], [1.2, 0.91], [1.2, 0.59], [1.1, 0.74], [0.7, 0.94], [0.9, 1.05], [2.1, 1.45], [2.8, 1.36], [2.9, 1.29]], "other_bands'_tops_eV": ["1.59", "1.87", "2.19", "1.42 (to no well)", "1.94 (unfinished)", "2.38 (unfinished)"], "moved_with_spin": false, "rise_in_the_cell's_pressure_from_start_to_top_GPa": 0.64}}, {"cell": 2, "took_the_site_of_a_host_atom": "Ni", "solution_energy_eV": {"r²SCAN": -1.08, "PBEsol": -1.08, "RPBE": -0.97}, "barrier_eV": {"r²SCAN": 1.09, "PBEsol": 1.14, "RPBE": 0.96}, "top_over_the_element_eV": {"r²SCAN": 0.01, "PBEsol": 0.06, "RPBE": -0.01}, "end_over_start_eV": {"r²SCAN": 0.95, "PBEsol": 1.01, "RPBE": 0.86}, "log10_of_the_hop's_rate_per_s": {"100 °C": {"r²SCAN": -1.8, "PBEsol": -2.5, "RPBE": 0.0, "spread": 2.5}, "400 °C": {"r²SCAN": 5.0, "PBEsol": 4.6, "RPBE": 6.0, "spread": 1.4}}, "in_r²SCAN": {"start's_distance_from_the_void_Å": 1.6, "at_the_start": {"neighbours": {"Ni": {"count": 3, "shortest_Å": 2.56, "mean_Å": 2.66}, "Zr": {"count": 8, "shortest_Å": 2.7, "mean_Å": 3.0}}, "charge_e": -1.31, "volume_Å³": 21.7, "moment_μB": 0.0}, "host_atoms_displaced_over_1_Å_at_the_start": {"Ni": 1}, "rise_in_the_cell's_pressure_on_insertion_GPa": 1.1, "estimated_change_at_a_relaxed_volume_eV": {"solution_energy": -0.04, "barrier": -0.05}, "at_the_top": {"neighbours": {"Ni": {"count": 4, "shortest_Å": 2.41, "mean_Å": 2.64}, "Zr": {"count": 7, "shortest_Å": 2.56, "mean_Å": 3.0}}, "charge_e": -1.28, "volume_Å³": 21.0, "moment_μB": 0.0, "atoms_near": "Ni -0.85 -2.26 -0.02; Zr -1.97 1.62 -0.21; Ni 2.42 0.92 -0.11; Ni 1.77 -0.57 1.86; Zr 1.67 -1.80 -1.08; Zr 0.51 2.04 1.73; Ni -2.29 -0.21 1.81; Zr 0.77 2.47 -1.53; Zr -1.11 -0.05 -2.87; Zr -0.29 -0.48 3.42; Zr -3.18 -1.42 -0.41"}, "moving_most_across_the_top": "Ni, 2.4 Å from the guest", "at_the_end": {"neighbours": {"Ni": {"count": 4, "shortest_Å": 2.49, "mean_Å": 2.65}, "Zr": {"count": 8, "shortest_Å": 2.59, "mean_Å": 3.03}}, "charge_e": -1.28, "volume_Å³": 21.5, "moment_μB": 0.0}, "jump_Å": 2.51, "neighbours_left_behind": 5, "other_atoms_that_moved_over_1_Å": ["Zr 1.6", "Ni 1.4", "Ni 1.2", "Ni 1.2", "Ni 1.1", "Zr 1.0", "Ni 1.0"], "band": [[0.0, 0.0], [0.3, 0.3], [0.8, 0.49], [1.0, 0.45], [1.0, 0.5], [1.1, 0.47], [1.3, 0.38], [1.5, 0.3], [1.8, 0.54], [2.1, 0.9], [2.5, 0.76]], "other_bands'_tops_eV": ["1.58", "1.58", "1.59", "1.63", "2.00 (unfinished)"], "proposed_paths_that_gave_no_band": 2, "moved_with_spin": false, "rise_in_the_cell's_pressure_from_start_to_top_GPa": 0.49}}, {"cell": 2, "solution_energy_eV": {"r²SCAN": -0.65, "PBEsol": -0.6, "RPBE": -0.59}, "barrier_eV": {"r²SCAN": 0.5, "PBEsol": 0.43, "RPBE": 0.4}, "top_over_the_element_eV": {"r²SCAN": -0.15, "PBEsol": -0.16, "RPBE": -0.19}, "end_over_start_eV": {"r²SCAN": 0.36, "PBEsol": 0.33, "RPBE": 0.29}, "log10_of_the_hop's_rate_per_s": {"100 °C": {"r²SCAN": 6.1, "PBEsol": 7.0, "RPBE": 7.5, "spread": 1.4}, "400 °C": {"r²SCAN": 9.4, "PBEsol": 9.9, "RPBE": 10.2, "spread": 0.8}}, "in_r²SCAN": {"start's_distance_from_the_void_Å": 0.5, "at_the_start": {"neighbours": {"Ni": {"count": 4, "shortest_Å": 2.54, "mean_Å": 2.67}, "Zr": {"count": 7, "shortest_Å": 2.52, "mean_Å": 2.87}}, "charge_e": -1.4, "volume_Å³": 20.9, "moment_μB": 0.0, "atoms_near": "Zr -0.63 2.30 -0.80; Ni -2.51 -0.37 -0.02; Zr 2.41 -0.81 0.44; Ni 0.76 -0.12 2.54; Ni 2.00 1.69 -0.62; Zr -0.77 -2.08 1.63; Zr -0.44 -1.97 -1.88; Ni -1.69 0.20 -2.22; Zr -1.86 0.91 2.09; Zr 1.38 0.52 -2.84; Zr 1.37 2.50 1.76"}, "host_atoms_displaced_over_1_Å_at_the_start": {}, "rise_in_the_cell's_pressure_on_insertion_GPa": 1.38, "estimated_change_at_a_relaxed_volume_eV": {"solution_energy": -0.07, "barrier": 0.01}, "at_the_top": {"neighbours": {"Ni": {"count": 2, "shortest_Å": 2.48, "mean_Å": 2.57}, "Zr": {"count": 7, "shortest_Å": 2.52, "mean_Å": 2.96}}, "charge_e": -1.34, "volume_Å³": 22.3, "moment_μB": 0.0, "atoms_near": "Ni -1.55 1.90 -0.37; Zr 0.93 -1.45 1.84; Ni -0.33 0.94 -2.46; Zr 1.30 -1.06 -2.15; Zr -0.35 1.74 2.08; Zr -2.06 -1.68 -0.83; Zr 0.97 2.55 -0.93; Ni -1.73 -0.64 2.56; Ni 2.19 0.79 2.25; Zr -3.31 0.69 0.90; Ni -2.74 0.56 -2.11; Zr 3.54 0.23 0.02"}, "moving_most_across_the_top": "the guest", "at_the_end": {"neighbours": {"Ni": {"count": 4, "shortest_Å": 2.48, "mean_Å": 2.79}, "Zr": {"count": 7, "shortest_Å": 2.59, "mean_Å": 2.99}}, "charge_e": -1.23, "volume_Å³": 21.9, "moment_μB": 0.0}, "jump_Å": 2.48, "neighbours_left_behind": 5, "other_atoms_that_moved_over_1_Å": ["Ni 1.5"], "band": [[0.0, 0.0], [0.1, 0.07], [0.2, 0.08], [0.5, 0.09], [0.8, 0.22], [1.3, 0.46], [1.8, 0.57], [2.2, 0.47], [2.5, 0.41]], "other_bands'_tops_eV": ["0.57", "0.78", "0.71 (to no well)", "0.78 (unfinished)", "0.99 (unfinished)"], "moved_with_spin": false, "rise_in_the_cell's_pressure_from_start_to_top_GPa": -0.07}}, {"cell": 3, "took_the_site_of_a_host_atom": "Ni", "solution_energy_eV": {"r²SCAN": -0.87, "RPBE": -0.81}, "barrier_eV": {"r²SCAN": 1.33, "PBEsol": 1.24, "RPBE": 1.16}, "top_over_the_element_eV": {"r²SCAN": 0.46, "PBEsol": 0.34}, "end_over_start_eV": {"PBEsol": 1.05, "RPBE": 1.0}, "log10_of_the_hop's_rate_per_s": {"100 °C": {"r²SCAN": -5.1, "PBEsol": -3.9, "RPBE": -2.7, "spread": 2.4}, "400 °C": {"r²SCAN": 3.2, "PBEsol": 3.8, "RPBE": 4.5, "spread": 1.3}}, "in_r²SCAN": {"start's_distance_from_the_void_Å": 2.6, "at_the_start": {"neighbours": {"Ni": {"count": 4, "shortest_Å": 2.5, "mean_Å": 2.7}, "Zr": {"count": 8, "shortest_Å": 2.7, "mean_Å": 3.0}}, "charge_e": -1.44, "volume_Å³": 22.2, "moment_μB": 0.0, "atoms_near": "Ni -0.60 -0.88 2.27; Ni 0.32 -2.52 0.88; Zr 0.13 -2.05 -1.75; Zr -0.06 2.50 -1.05; Ni -2.04 -1.90 0.02; Ni 0.52 0.50 -2.72; Zr 2.60 0.80 -1.23; Zr 2.16 0.90 1.87; Zr -2.88 0.39 0.86; Zr -2.08 0.31 -2.23; Zr -0.65 2.08 2.22; Zr 2.80 -1.91 0.36"}, "host_atoms_displaced_over_1_Å_at_the_start": {"Ni": 2}, "rise_in_the_cell's_pressure_on_insertion_GPa": 1.26, "estimated_change_at_a_relaxed_volume_eV": {"solution_energy": -0.06, "barrier": -0.02}, "at_the_top": {"neighbours": {"Ni": {"count": 3, "shortest_Å": 2.67, "mean_Å": 2.9}, "Zr": {"count": 7, "shortest_Å": 2.56, "mean_Å": 2.94}}, "charge_e": -1.35, "volume_Å³": 22.6, "moment_μB": 0.0, "atoms_near": "Zr -1.95 -1.62 0.39; Zr 1.48 1.45 -1.59; Zr 0.96 1.16 2.15; Ni 0.86 -2.04 1.48; Zr -0.95 -0.56 -2.57; Ni -2.79 0.88 -0.42; Ni -0.96 -0.90 2.77; Zr -0.84 2.97 0.30; Ni -1.30 1.86 -2.11; Zr 1.27 -2.74 -1.43; Ni 1.54 -0.69 -3.04; Zr 3.31 -0.38 1.17"}, "moving_most_across_the_top": "the guest", "at_the_end": {"neighbours": {"Ni": {"count": 4, "shortest_Å": 2.56, "mean_Å": 2.65}, "Zr": {"count": 6, "shortest_Å": 2.54, "mean_Å": 2.77}}, "charge_e": -1.29, "volume_Å³": 20.0, "moment_μB": 0.0}, "jump_Å": 2.87, "neighbours_left_behind": 7, "other_atoms_that_moved_over_1_Å": ["Ni 1.2", "Zr 1.1"], "band": [[0.0, 0.0], [0.1, 0.07], [0.2, 0.13], [0.5, 0.41], [1.1, 0.92], [1.9], [2.2, 1.17], [2.6, 1.1], [2.9, 1.06]], "other_bands'_tops_eV": ["1.19", "1.36 (unfinished)", "1.36 (unfinished)", "1.38 (unfinished)"], "proposed_paths_that_gave_no_band": 1, "moved_with_spin": false, "rise_in_the_cell's_pressure_from_start_to_top_GPa": 0.17}}, {"cell": 3, "barrier_eV": {"PBEsol": 0.81, "RPBE": 0.77}, "log10_of_the_hop's_rate_per_s": {"100 °C": {"r²SCAN": 0.8, "PBEsol": 1.9, "RPBE": 2.5, "spread": 1.7}, "400 °C": {"r²SCAN": 6.4, "PBEsol": 7.0, "RPBE": 7.4, "spread": 1.0}}, "host_settled_by_eV": {"r²SCAN": 0.12}, "in_r²SCAN": {"start's_distance_from_the_void_Å": 1.0, "at_the_start": {"neighbours": {"Ni": {"count": 4, "shortest_Å": 2.49, "mean_Å": 2.68}, "Zr": {"count": 7, "shortest_Å": 2.61, "mean_Å": 2.92}}, "charge_e": -1.21, "volume_Å³": 20.0, "moment_μB": 0.0}, "host_atoms_displaced_over_1_Å_at_the_start": {"Ni": 1, "Zr": 1}, "rise_in_the_cell's_pressure_on_insertion_GPa": 1.47, "estimated_change_at_a_relaxed_volume_eV": {"solution_energy": -0.08, "barrier": -0.01}, "at_the_top": {"neighbours": {"Ni": {"count": 3, "shortest_Å": 2.52, "mean_Å": 2.71}, "Zr": {"count": 7, "shortest_Å": 2.64, "mean_Å": 2.94}}, "charge_e": -1.35, "volume_Å³": 22.2, "moment_μB": 0.0, "atoms_near": "Ni -0.93 2.00 -1.21; Ni 2.26 1.14 0.72; Zr 0.29 -2.04 1.66; Zr -0.86 -1.62 -2.13; Zr -1.33 1.38 2.18; Zr 2.31 -1.52 -0.97; Zr -2.86 0.41 -0.52; Zr 1.68 1.60 -1.83; Ni -2.28 -1.17 1.52; Ni 1.03 1.05 2.96; Zr 0.59 3.23 0.76"}, "moving_most_across_the_top": "the guest", "at_the_end": {"neighbours": {"Ni": {"count": 3, "shortest_Å": 2.56, "mean_Å": 2.64}, "Zr": {"count": 7, "shortest_Å": 2.67, "mean_Å": 2.9}}, "charge_e": -1.32, "volume_Å³": 21.1, "moment_μB": 0.0}, "jump_Å": 2.12, "neighbours_left_behind": 5, "other_atoms_that_moved_over_1_Å": ["Ni 2.7", "Ni 2.2", "Zr 1.6", "Ni 1.4"], "band": [[0.0, 0.0], [0.1, 0.15], [0.5, 0.49], [0.6, 0.76], [1.2, 0.89], [1.8, 0.67], [2.1, 0.36]], "other_bands'_tops_eV": ["1.08 (unfinished)", "1.24 (unfinished)", "1.24 (unfinished)", "1.36 (unfinished)", "1.49 (unfinished)"], "moved_with_spin": false, "rise_in_the_cell's_pressure_from_start_to_top_GPa": 0.09}}], "run_times": ["a search for paths on the learned potential PET-MAD-S 1.6 (101 atoms): 2,878 s on 16 vCPUs (AMD EPYC).", "r²SCAN relaxations and elastic bands in our DFT code, for a guest in a void, 16 runs (101 atoms): 37 to 125 s each on one H100.", "searches for saddles and their ends with a learned potential, and not DFT, 7 runs (101 atoms): 67 to 122 s each on one shared H100.", "searches for lower electronic states, and single points in r²SCAN, PBEsol and RPBE, in our DFT code, 7 runs (100 to 101 atoms): 46 to 137 s each on one H100.", "a search for paths on the learned potential PET-MAD-S 1.6 (101 atoms): 1,425 s on 4 vCPUs (AMD EPYC).", "r²SCAN relaxation of an element's crystal in our DFT code (1 atoms): 9 s on 8 vCPUs (AMD EPYC).", "PBEsol relaxation of an element's crystal in our DFT code (1 atoms): 9 s on 8 vCPUs (AMD EPYC).", "RPBE relaxation of an element's crystal in our DFT code (1 atoms): 8 s on 8 vCPUs (AMD EPYC).", "searches for lower electronic states, and single points in r²SCAN, PBEsol and RPBE, in our DFT code, 3 runs (100 atoms): 38 to 57 s each on one H200."]}